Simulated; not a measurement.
{"formula": "CrTiVSe4", "space_group": "Cm", "property": "lattice thermal conductivity", "of": {"temperature_K": 300}, "method": {"name": "the phonons' Boltzmann equation with three-phonon, four-phonon and isotope scattering but none by spins, and wave-like tunnelling between branches, on forces from r²SCAN", "program": "The DFT code, phono3py 4.13 and FourPhonon 1.3, with our own scripts for the force constants", "known_error": "In our test of r²SCAN near 300 K on 44 crystals that are bonded in three dimensions, it lay typically 13% above single crystals' measured values and 50% above polycrystals', and one in ten was off by a factor of 2. None of those was a metal or a magnet, or held hydrogen."}, "notes": ["The crystal is taken as perfectly ordered, and any mixing of its elements on one kind of site, as in a solid solution, would usually lower the conductivity, and greatly if their masses differ widely.", "The conductivity is a mean over directions, for the perfect lattice as it is at 0 K, whether or not that survives to this temperature.", "The force constants were fitted to the forces in 100 randomly displaced supercells, with Born charges found by perturbation theory with PBEsol+U, on the crystal as relaxed in that, with a U of 2.8 eV on Cr, 4 eV on Ti and 2.4 eV on V.", "The forces are those of the antiferromagnetic state that was calculated, at 0 K. Heat that the spins carry is left out, and so is their scattering of phonons. That scattering would lower the lattice's part, above all where the spins are disordered. In our test at 300 K, MnF₂, MnO and MnTe, and NiO and Fe₂O₃ with a U, came out at 0.7 to 1.4 times their measured conductivities, but Cr₂O₃ at 3.4 times.", "The strongest bonds set the cubic forces' share, which says little of a loosely held atom.", "The carriers' medians are weighted by the heat that each mode carries, and that of the free path needn't be the product of the other two. These medians follow whichever modes still carry the heat, so more scattering can raise them.", "Branches are counted from the lowest at each wavevector.", "The phonons' mesh has 1,530 wavevectors, and a listed mode's share of the heat is that of all its equivalent wavevectors together. The modes nearest Γ also stand for the longer waves that the mesh misses, so their shares, and those of the lowest frequencies, depend on the mesh.", "Tunnelling between branches is in the conductivity, and is left out of the shares of the heat and of the medians.", "The grains' walls are taken to scatter every phonon. The values by axis within one grain include tunnelling.", "An element's sites are numbered in the order in which the structure lists them.", "The heat capacity and the diffusivity too are the vibrations' alone.", "Wavevectors q are in the reciprocal axes of the conventional cell.", "The remaining notes are on the crystal's structure and ground state.", "r²SCAN can choose the wrong magnetic order, or give one to a crystal that really has none."], "caution": "The crystal's structure or ground state is in some doubt; see the notes after the results.", "structure": {"cell": {"a": 13.449, "b": 3.649, "c": 6.382, "beta": 117.01}, "sites": [["Cr", "2a", 0, 0, 0], ["Ti", "2a", 0.4848, 0, 0.4303], ["V", "2a", 0.742, 0, 0.7253], ["Se", "2a", 0.1095, 0, 0.7518], ["Se", "2a", 0.3799, 0, 0.7032], ["Se", "2a", 0.6237, 0, 0.2631], ["Se", "2a", 0.861, 0, 0.1708]], "relaxed_in": "r²SCAN", "starting_structure": "a calculated one, made by putting other elements into a structure from the Materials Project or the Crystallography Open Database and relaxing it with the learned potential PET-OMat"}, "values": {"conductivity_W_per_m_K": 6.0, "conductivity_by_axis_W_per_m_K": {"a": 5.1, "b": 7.1, "c": 5.7}, "principal_conductivities_W_per_m_K": [5.1, 5.9, 7.1], "isotopically_pure_conductivity_W_per_m_K": 6.2, "conductivity_in_100_nm_grains_W_per_m_K": 4.1, "conductivity_by_axis_within_one_100_nm_grain_W_per_m_K": {"a": 3.3, "b": 5.0, "c": 3.7}, "frequency_below_which_heat_is_carried_in_100_nm_grains_cm-1": {"50%": 73, "90%": 145}, "percent_of_heat_by_the_lowest_three_branches_in_100_nm_grains": 73, "lattice_thermal_diffusivity_mm2_per_s": 3.1, "isochoric_heat_capacity_MJ_per_m3_K": 1.95, "heat_carriers": {"median_free_path_nm": 37, "median_speed_km_per_s": 2.5, "median_lifetime_ps": 14, "percent_of_heat_capacity_that_carries_half_the_heat": 1.7}, "frequency_below_which_heat_is_carried_cm-1": {"50%": 62, "90%": 131}, "percent_of_heat_by_frequency_cm-1": {"0 to 20": 7, "20 to 40": 21, "40 to 60": 21, "60 to 80": 20, "80 to 100": 11, "100 to 120": 7, "120 to 140": 5, "140 to 160": 3, "160 to 180": 2, "over 180": 3}, "percent_of_heat_by_branch": {"1": 29, "2": 23, "3": 29, "4": 3, "5": 3, "6": 3, "7 to 21": 10}, "modes_that_carry_the_most_heat": [{"branch": 3, "at": "q = (1/5, 0, 0)", "equivalent_wavevectors": 2, "frequency_cm-1": 25, "speed_km_per_s": 4.4, "lifetime_ps": 110, "percent_of_heat": 2.3}, {"branch": 3, "at": "q = (0, 1/17, 0)", "equivalent_wavevectors": 2, "frequency_cm-1": 25, "speed_km_per_s": 4.6, "lifetime_ps": 88, "percent_of_heat": 2.1}, {"branch": 1, "at": "q = (1/5, 1/17, 0)", "equivalent_wavevectors": 4, "frequency_cm-1": 20, "speed_km_per_s": 2.6, "lifetime_ps": 120, "percent_of_heat": 1.6}, {"branch": 3, "at": "q = (1/5, 1/17, −1/9)", "equivalent_wavevectors": 4, "frequency_cm-1": 38, "speed_km_per_s": 4.4, "lifetime_ps": 36, "percent_of_heat": 1.5}, {"branch": 3, "at": "q = (0, 0, 1/9)", "equivalent_wavevectors": 2, "frequency_cm-1": 32, "speed_km_per_s": 4.9, "lifetime_ps": 42, "percent_of_heat": 1.3}, {"branch": 2, "at": "q = (1/5, 0, −1/9)", "equivalent_wavevectors": 2, "frequency_cm-1": 18, "speed_km_per_s": 3.0, "lifetime_ps": 100, "percent_of_heat": 1.2}, {"branch": 2, "at": "q = (0, 1/17, 1/9)", "equivalent_wavevectors": 4, "frequency_cm-1": 25, "speed_km_per_s": 2.9, "lifetime_ps": 61, "percent_of_heat": 1.0}, {"branch": 3, "at": "q = (1/5, 0, −1/9)", "equivalent_wavevectors": 2, "frequency_cm-1": 30, "speed_km_per_s": 4.6, "lifetime_ps": 38, "percent_of_heat": 1.0}], "heat_capacity_weighted_anharmonic_linewidth_percent_of_frequency": 0.9, "cubic_forces_at_classical_thermal_displacements_percent_of_harmonic": 18, "four_phonon_percent_of_heat_carrying_phonons_scattering": 4, "tunnelling_percent_of_conductivity": 2}, "ground_state": {"method": "r²SCAN", "program": "dft", "energy_above_hull_meV_per_atom": 26, "magnetic_order": "antiferromagnetic"}, "notes_on_the_results": {"notes": ["The direction of the lowest principal value lies 7° from a.", "The conductivity would be 4% higher without four-phonon scattering, and unchanged in the relaxation-time approximation.", "Our own correction for the longest sound waves, which phono3py's mesh samples poorly, gives 9% of the conductivity.", "By the fitted force constants, the lowest optical mode at Γ is 103 cm⁻¹, moving the atoms mostly along b, with 67% of its kinetic energy on Se (39% on Se4 and 20% on Se3) and 23% on Ti; and the lowest mode of the waves that double the cell, at q = (1, 0, 1/2), is 58 cm⁻¹, with 67% of its kinetic energy on Se (21% on Se4 and 21% on Se3), 12% on Ti, 11% on V and 11% on Cr. A mode can be low because its atoms are heavy, so these shares needn't show which atom is held most loosely.", "A separate calculation of its harmonic spectrum, by frozen waves, found no imaginary mode at its own wavevectors.", "The remaining notes are on the crystal's structure and ground state.", "Against the structure on which the magnetic orders were first compared, the lowest one's relaxation shifts atoms by up to 0.10 Å.", "Calculated moments can open a gap as narrow as this crystal's in one that is really a metal, as r²SCAN's do in TaSe₂, though a real gap may also be wider."]}, "run_times": {"this_property": ["Drawing of randomly displaced supercells: 2 s on 4 vCPUs (AMD EPYC).", "r²SCAN single point, 104 runs (spin-polarised): from 63 s (42 atoms, 18 k-points) to 7.0 min (70 atoms, 24 k-points) on 16 vCPUs (AMD EPYC), summing to 5.8 h.", "PBEsol+U single point, 4 runs (14 atoms, spin-polarised): from 14 s (20 k-points, light settings) to 23 s (40 k-points) on 4 vCPUs (AMD EPYC), summing to 73 s.", "PBEsol+U single point (14 atoms, 160 k-points, spin-polarised): 22 s on 16 vCPUs (AMD EPYC).", "PBEsol+U search for the lowest filling of the orbitals, 2 runs (14 atoms, 15 k-points, spin-polarised, light settings): 11 s to 2.4 min each on 4 vCPUs (AMD EPYC).", "PBEsol+U relaxation (14 atoms, 80 k-points, spin-polarised, 7 steps): 36 s on 16 vCPUs (AMD EPYC).", "PBEsol+U single point with band energies, 3 runs (14 atoms, 160 k-points, spin-polarised): from 22 s (bands at 26 k-points) to 49 s (bands at 127 k-points) on 16 vCPUs (AMD EPYC), summing to 95 s.", "PBEsol+U DFPT permittivity and Born charges with their ground state (14 atoms, 160 k-points, spin-polarised): 14 min on 32 vCPUs (AMD EPYC).", "phono3py and FourPhonon, phonon Boltzmann transport with three-phonon scattering and randomly sampled four-phonon processes, after a fit of force constants to given forces (7 atoms, 1,530 three-phonon q-points): 4.7 min on 16 vCPUs (Intel Xeon).", "Together these used 102 vCPU-hours."]}}